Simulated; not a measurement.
{"formula": "Cs2HfF6", "space_group": "P-3m1", "property": "the optical frequencies, with the atoms that move in each", "method": {"name": "lattice dynamics at Γ, starting from the crystal as relaxed in r²SCAN-L", "program": "VASP 6.6.1", "run_in": "r²SCAN-L", "as_run": ["VASP calculated the vibrations at Γ from displacements in r²SCAN-L, for the relaxed crystal."], "in_general": "The harmonic frequencies at the zone centre of the primitive cell are calculated in the ground state's own method and magnetic order, for a metal or an insulator. They leave out the longitudinal shift, anharmonicity and the rest of the zone, so they can't show that a crystal is stable. Against 15 or more crystals' measurements, r²SCAN's and HSE06's highest frequency was typically 2 or 3% off, more if soft. Our DFT code gives the force constants, or VASP the forces on displaced atoms, from which our own scripts take them. The scripts impose the crystal's symmetry and the acoustic sum rule, and find the modes."}, "notes": ["VASP calculated the vibrations at Γ from displacements in r²SCAN-L, for the relaxed crystal."], "values": {"lowest_optical_vibration_at_Γ_in_cm⁻¹": 56, "highest_vibration_at_Γ_without_the_longitudinal_shift_in_cm⁻¹": 580}, "structure": {"cell": {"a": 6.377, "c": 5.012}, "sites": [["Cs", "2d", "1/3", "2/3", 0.3034], ["Hf", "1a", 0, 0, 0], ["F", "6i", 0.1518, 0.8482, 0.7782]], "relaxed_in": "r²SCAN-L", "starting_structure": "a measured one from the Crystallography Open Database"}, "notes_on_the_results": {"notes": ["Optical vibrations at Γ in cm⁻¹, each with the element that has the largest share of its kinetic energy: 56 (100% Cs), 65 (52% Cs), 67 (×2, 67% Cs), 76 (100% F), 78 (×2, 67% F), 80 (×2, 52% Cs), 138 (×2, 100% F), 155 (100% F), 165 (76% F), 199 (×2, 73% F), 233 (×2, 100% F), 243 (100% F), 466 (86% F), 471 (×2, 84% F), 476 (×2, 100% F), 580 (100% F). In a polar crystal these are the transverse frequencies.", "Each element's frequency in cm⁻¹, if one of its atoms moved in every primitive cell, all in step, with the other atoms held, as a root mean square over sites and directions: Cs 61, Hf 211 and F 305. The root mean square of all the frequencies at Γ, with the three acoustic ones as zero, is 260 cm⁻¹."]}, "run_times": {"this_calculation": ["VASP, r²SCAN-L forces in one displaced cell for Γ phonons, 8 runs (9 atoms, 60 k-points): 66 to 90 s each on 16 vCPUs, summing to 11 min."]}}